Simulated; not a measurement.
{"formula": "Ca2Pd5Cu2Ge", "space_group": "P4/mbm", "property": "electric field gradients and quadrupole couplings", "method": {"name": "r²SCAN", "program": "our DFT code", "known_error": "In our tests on 74 crystals, 83 quadrupole couplings of various elements lay typically 10% from the measured ones, and within 25% four times in five, though small ones can be far off."}, "notes": ["The gradients are for atoms at rest. Vzz is the tensor's principal value of largest size. A coupling is the size of eQVzz/h, for the isotope's tabulated quadrupole moment Q (Stone, IAEA, INDC(NDS)-0833, 2021). A site's number counts its element's sites in the structure's order."], "caution": "Some of these results are doubtful; see the notes after them.", "structure": {"cell": {"a": 9.476, "c": 3.698}, "sites": [["Ca", "4g", 0.1732, 0.6732, 0], ["Pd", "2c", 0, 0.5, 0.5], ["Pd", "8j", 0.0638, 0.2007, 0.5], ["Cu", "4g", 0.373, 0.873, 0], ["Ge", "2a", 0, 0, 0]], "relaxed_in": "r²SCAN", "starting_structure": "a calculated one from the Alexandria database"}, "values": {"sites": {"Ca": {"Vzz_1e21_V_per_m2": -1.46, "asymmetry": 0.22, "isotope": "43Ca", "quadrupole_coupling_size_MHz": 1.44, "highest_NQR_line_MHz": 0.307}, "Pd1": {"Vzz_1e21_V_per_m2": -13.5, "asymmetry": 0.1, "isotope": "105Pd", "quadrupole_coupling_size_MHz": 215, "highest_NQR_line_MHz": 64.3}, "Pd2": {"Vzz_1e21_V_per_m2": -6.68, "asymmetry": 0.04, "isotope": "105Pd", "quadrupole_coupling_size_MHz": 107, "highest_NQR_line_MHz": 32.0}, "Cu": {"Vzz_1e21_V_per_m2": -5.5, "asymmetry": 0.65, "Vzz_axis": "along c", "isotope": "63Cu", "quadrupole_coupling_size_MHz": 29.3, "highest_NQR_line_MHz": 15.6}, "Ge": {"Vzz_1e21_V_per_m2": null}}}, "ground_state": {"method": "r²SCAN", "program": "our DFT code", "energy_above_hull_meV_per_atom": 67, "magnetic_order": "none"}, "notes_on_the_results": {"notes": ["In 10²¹ V/m², Vzz comes out as +0.88 (asymmetry 0.00) at Ge. That isn't given as a value, since it changes much with the k-points.", "By Löwdin's projections, Cu's d orbitals hold 9.76 electrons, and dxy + dx²−y² − (dxz + dyz)/2 − dz² is +0.03, with z along the axis of Vzz. These counts move charge from anions to cations, so they compare only between sites with like neighbours, and to about 0.03 electron. A positive imbalance makes Vzz more positive, but uneven p orbitals, which aren't counted, often outweigh it.", "The gradient at Pd1 and Pd2 is what is left of large parts that cancel. In our repeats of gradients over 0.3 × 10²¹ V/m² that passed our other checks, our DFT code's and VASP's sizes differed by over a quarter at 3 of 36 sites of Pd and 12 of 55 of Pt.", "At Ca, Pd1 and Pd2, a coarser mesh of k-points may change the gradient by up to a quarter, or by 0.04 × 10²¹ V/m² where it is small."]}, "run_times": {"this_property": ["Our DFT code, r²SCAN single point with electric field gradients, 2 runs (20 atoms): 38 s (550 k-points) and 51 s (256 k-points) on 16 vCPUs (Intel Xeon).", "Our DFT code, r²SCAN single point (20 atoms, 256 k-points): 58 s on 16 vCPUs (Intel Xeon).", "Together these used 39 vCPU-minutes."]}}